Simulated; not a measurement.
{"formula": "LiBaAs", "space_group": "P-6m2", "property": "Raman spectrum", "method": {"name": "harmonic modes at Γ, from force constants by displacements in r²SCAN+rVV10, and Born charges and Raman tensors by perturbation theory in r²SCAN, with Placzek's formula for a powder's areas at 532 nm and 300 K, off resonance", "program": "The DFT code, with our own scripts for the modes, their symmetries and their areas", "known_error": "In our tests on 40 insulators, half of 110 measured Raman lines were met within 1.4%, and nine in ten within 7%; the line of largest area was the one that is measured strongest in 8 of 10 crystals (whose spectra we took from memory), and no efficiency was set against a measured one."}, "notes": ["Strongest means of largest area. Widths aren't calculated, and a narrow line may stand taller.", "Only a few kinds of bond are examined in naming a mode's motion, so it may also stretch others.", "Stability away from Γ wasn't calculated.", "The remaining notes are on the crystal's structure and ground state.", "A real form can lie above another if it is made at high pressure or temperature. DFT can also misrank two forms, as r²SCAN puts rutile above anatase, and hcp Co above bcc."], "caution": "Some of these results are doubtful; see the notes after them.", "values": {"lines_allowed_by_symmetry": 2, "strongest_line_cm-1": 360, "strongest_line_percent_of_area": 75, "strongest_line_efficiency_1e-9_per_cm_per_sr": 880, "total_efficiency_1e-9_per_cm_per_sr": 1200, "lines": [{"frequency_cm-1": 109, "symmetry": "E′", "area_percent_of_strongest": 34, "kinetic_energy_and_motion": "As 61%, Ba 37%"}, {"frequency_cm-1": 360, "symmetry": "E′", "area_percent_of_strongest": 100, "kinetic_energy_and_motion": "Li 95%; stretches Li–As"}], "optical_modes_by_where_symmetry_allows_them": {"infrared": "2A2″", "Raman and infrared": "2E′"}, "mean_electronic_permittivity": 8.09}, "structure": {"cell": {"a": 4.506, "c": 4.571}, "sites": [["Li", "1a", 0, 0, 0], ["Ba", "1d", "1/3", "2/3", 0.5], ["As", "1e", "2/3", "1/3", 0]], "relaxed_in": "r²SCAN+rVV10", "starting_structure": "a calculated one from the Materials Project"}, "ground_state": {"method": "r²SCAN+rVV10", "program": "dft", "energy_above_hull_meV_per_atom": 44, "magnetic_order": "none"}, "notes_on_the_results": {"notes": ["With a least direct gap of only 0.95 eV in r²SCAN+rVV10, the Raman strengths are rough, and in our test a gap of 1.2 eV gave ZnO the wrong strongest line. They grow fast as a gap narrows, so any error in the gap shows in them, and a laser of 2.33 eV that is near the real gap, or above it, gives other strengths, by resonance.", "Polar modes are given at their transverse frequencies, with only the Raman area that is scattered within about 15 cm⁻¹ of those. Their longitudinal and oblique waves scatter at other frequencies, up to 383 cm⁻¹, and are left out of the lines, the total and the shares.", "The remaining notes are on the crystal's structure and ground state.", "The crystal lies 44 meV per atom above another structure of this formula, one built by analogy with a form of LiBaP, in space group P6_3/mmc.", "At its size, the gap in r²SCAN+rVV10 is typically 20 to 40% too narrow, by our tests, and can be under half the real one."]}, "run_times": {"this_property": ["r²SCAN+rVV10 finite-difference Γ-point phonons with their ground state (3 atoms, 7×7×7 k-mesh): 45 s on 4 vCPUs (AMD EPYC).", "r²SCAN DFPT permittivity and Born charges with their ground state (3 atoms, 7×7×7 k-mesh, further k-points of its own for the field's response): 51 s on 4 vCPUs (AMD EPYC).", "r²SCAN DFPT Raman tensors and χ⁽²⁾ with their ground state (3 atoms, 5×5×5 k-mesh, 891-point k-mesh for the density and further k-points of its own for the field's response): 94 s on 16 vCPUs (Intel Xeon).", "Together these used 31 vCPU-minutes."]}}